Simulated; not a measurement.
{"property": "binding energies and charge levels of a defect pair", "host": "monoclinic ZrO₂", "formula": "ZrO2", "space_group": "P2_1/c", "defect": "Sr on a site of Zr next to Sr on a site of Zr", "symbol": "Sr_Zr–Sr_Zr", "method": "The defects' values and the gaps are calculated by DFT, and not measured. The main ones are the hybrid HSE06's, with PBE0's and r²SCAN's beside them where those were obtained. The program is the DFT code, a plane-wave PAW code, at 420 eV, with one mean-value k-point in each supercell. In every functional the cell is held at r²SCAN's lattice, and the host's sites and the distances between them are r²SCAN's. At each charge r²SCAN relaxed many starts in the small cell (sites, bonds made or broken, spins and random moves), and the best of those in the main cell. HSE06 then relaxed the best few at the charges that might be stable, with further starts where a carrier might settle on one atom. PBE0, whose gap is wider, relaxed HSE06's lowest states again. Charged cells have Kumagai and Oba's correction (Phys. Rev. B 89, 195205), by our own code, with the static permittivity. Band edges are the perfect crystal's in the same functional, a hybrid's from a coarse mesh plus r²SCAN's change to a fine one, and they aren't shifted to the measured gap. As a check of the size, r²SCAN's lowest structures were relaxed again in the large cell. There is no spin–orbit coupling, dispersion term or vibrational energy. Each run's spin is collinear and fixed. Open shells with no net spin were tried only on dangling bonds in a covalent crystal, or where some moments had turned over by themselves. Holes on separate anions were mostly tried only with parallel spins, so their net spin is undecided.", "known_error": "Against 60 measured levels of pairs, most of them in Si and none a deep one in an oxide, this method's HSE06 missed by 0.09 eV on average and by at most 0.42, so close levels or spins may be in the wrong order, and 14 of the 60 came out metastable or at or beyond a band's edge. Against 18 measured binding energies HSE06 missed by 0.21 eV on average and by at most 0.74, nearly always binding too strongly. Other functionals' values weren't checked against measurements. Levels in wide-gap oxides and nitrides are probably less sure, since they move with the share of exact exchange. The large cell moved about 95% of r²SCAN's levels and bindings by 0.09 eV or less, though it tends to move a layered host's further. Searching 61 defects again, with three times the random moves, found a lower state in HSE06 for 5 of them, by 0.2 to 0.5 eV, and at 7 of 183 stable charges.", "definitions": "The two parts are nearest neighbours of their kinds of site, and an interstitial lies beside its partner or on an atom beside it. A binding energy is the separate parts' energy less the pair's, so it's positive where they attract. At a fixed charge the parts share it in the cheapest way that their counted states allow, which may leave a hole (h⁺) or an electron (e⁻) to the crystal. At a given Fermi level each has its own stable charge, and electrons come and go at that level. A neutral defect is the lowest of its neutral state and its charged ones with their carriers given to the crystal, at the band's edge or self-trapped. Each charge has the lowest sites, shape and spin that were found for it, so a level may join states on unlike sites. Levels are thermodynamic. Stable charges, structures and unlabelled values are HSE06's. A level at or just beyond an edge is of a localised state, and may lie inside the real gap, above all where HSE06's is too narrow. Another functional's values are for the same charges, from its own valence band, and may lie outside its own gap. They're left out where no such state was obtained in it, or its lowest isn't counted. A state isn't counted if a carrier has over 30% of its weight spread on the far half of the atoms, so shallow, hydrogen-like levels are missing, and such a donor or acceptor shows as charged across the gap. Nor is one in which the host breaks down at an extreme charge, by joining its anions with more holes than the parts bring or by further atoms leaving their sites, though most that have a milder charge's shape do count, as do most pairs with v_O at +2. Such states weren't searched in full. A state's energy is its cell's less the perfect cell's, with its electrons exchanged at the valence band's top and no reservoir for its atoms. Its nearest atoms are in Å from its middle. An atom's moment is the spin in its share of the cell, which can be a neighbour's dangling bond's. A small v is a vacancy.", "notes_with_values_in_HSE06_unless_they_name_another_method": ["Some of these results are doubtful; see the notes after them."], "band_gap_eV": {"HSE06": 5.21, "PBE0": 5.97, "r2SCAN": 4.16}, "binding_energies": {"at_fixed_charge": [{"reaction": "Sr_Zr(0) + Sr_Zr(0) → Sr_Zr–Sr_Zr(0)", "binding_eV": {"HSE06": 1.41, "PBE0": 1.41, "r2SCAN": 1.45, "r2SCAN_in_the_large_cell": 1.37}}, {"reaction": "Sr_Zr(-2) + Sr_Zr(0) → Sr_Zr–Sr_Zr(-2)", "binding_eV": {"HSE06": 1.05, "PBE0": 1.06, "r2SCAN": 1.06, "r2SCAN_in_the_large_cell": 1.04}}, {"reaction": "Sr_Zr(-2) + Sr_Zr(-2) → Sr_Zr–Sr_Zr(-4)", "binding_eV": {"HSE06": -0.54, "PBE0": -0.54, "r2SCAN": -0.54, "r2SCAN_in_the_large_cell": -0.55}}], "by_fermi_level_in_HSE06": [{"fermi_level": "the host's own trapped hole's", "reaction": "Sr_Zr(+2) + Sr_Zr(+2) + 4 e⁻ → Sr_Zr–Sr_Zr(0)", "doubt": "Undecided, since in HSE06 it would move by -1.1 eV with the rearranged states that aren't counted.", "binding_eV": {"HSE06": 0.7}}, {"fermi_level": "mid-gap", "reaction": "Sr_Zr(-2) + Sr_Zr(-2) → Sr_Zr–Sr_Zr(-4)", "binding_eV": {"HSE06": -0.54}}, {"fermi_level": "the conduction band's bottom", "reaction": "Sr_Zr(-2) + Sr_Zr(-2) → Sr_Zr–Sr_Zr(-4)", "binding_eV": {"HSE06": -0.54}}], "between_neutral_defects_in_HSE06": {"binding_eV": {"HSE06": 1.41}, "with_their_carriers_in_the_crystal": []}, "further_apart_in_r2SCAN": {"charge": -4, "about": "Some pairings beyond nearest neighbours, on the nearest pair's kinds of site, each relaxed once at its spin, with no search. A negative energy means that it's bound more strongly.", "pairings": [{"sites_apart_Å": 4.56, "energy_above_the_nearest_pair_eV": {"r2SCAN": -0.14}}]}}, "stable_charges_in_HSE06": [0, -2, -4], "charge_transition_levels": [{"transition": "(0/-2)", "above_valence_band_eV": {"HSE06": 1.46, "PBE0": 1.84, "r2SCAN": 0.71, "r2SCAN_in_the_large_cell": 0.7}, "below_conduction_band_in_HSE06_eV": 3.75}, {"transition": "(-2/-4)", "above_valence_band_eV": {"HSE06": 2.08, "PBE0": 2.46, "r2SCAN": 1.32, "r2SCAN_in_the_large_cell": 1.33}, "below_conduction_band_in_HSE06_eV": 3.13}], "levels_of_metastable_charges_between": [{"transition": "(0/-1)", "above_valence_band_eV": {"HSE06": 1.79, "r2SCAN": 0.94}, "below_conduction_band_in_HSE06_eV": 3.41}, {"transition": "(-1/-2)", "above_valence_band_eV": {"HSE06": 1.13, "r2SCAN": 0.48}, "below_conduction_band_in_HSE06_eV": 4.08}, {"transition": "(-2/-3)", "above_valence_band_eV": {"HSE06": 2.58, "r2SCAN": 1.64}, "below_conduction_band_in_HSE06_eV": 2.63}, {"transition": "(-3/-4)", "above_valence_band_eV": {"HSE06": 1.57, "r2SCAN": 1.0}, "below_conduction_band_in_HSE06_eV": 3.64}], "parts_alone": {"Sr_Zr": {"stable_charges_in_HSE06": [2, 0, -2], "charge_transition_levels": [{"transition": "(+2/0)", "above_valence_band_eV": {"HSE06": 0.35, "PBE0": 0.72}, "below_conduction_band_in_HSE06_eV": 4.86}, {"transition": "(0/-2)", "above_valence_band_eV": {"HSE06": 1.28, "PBE0": 1.67, "r2SCAN": 0.52, "r2SCAN_in_the_large_cell": 0.53}, "below_conduction_band_in_HSE06_eV": 3.93}], "levels_of_metastable_charges_between": [{"transition": "(+2/+1)", "above_valence_band_eV": {"HSE06": 0.53, "PBE0": 0.91}, "below_conduction_band_in_HSE06_eV": 4.68}, {"transition": "(+1/0)", "above_valence_band_eV": {"HSE06": 0.17, "PBE0": 0.54, "r2SCAN": -0.39, "r2SCAN_in_the_large_cell": -0.35}, "below_conduction_band_in_HSE06_eV": 5.03}, {"transition": "(0/-1)", "above_valence_band_eV": {"HSE06": 1.52, "PBE0": 1.9, "r2SCAN": 0.61, "r2SCAN_in_the_large_cell": 0.63}, "below_conduction_band_in_HSE06_eV": 3.69}, {"transition": "(-1/-2)", "above_valence_band_eV": {"HSE06": 1.05, "PBE0": 1.43, "r2SCAN": 0.42, "r2SCAN_in_the_large_cell": 0.43}, "below_conduction_band_in_HSE06_eV": 4.16}]}}, "states": [{"method": "HSE06", "charge": 0, "stable_for_fermi_levels_eV": [0.0, 1.46], "net_spin_μB": 0, "structure": "One O lies between the sites, with 1 O at 1.44 Å, 2 Zr at 2.17 to 2.35 Å and 1 Sr at 2.49 Å. One O lies between the sites, with 1 O at 1.44 Å, 2 Zr at 2.17 to 2.35 Å and 1 Sr at 2.49 Å. One Sr lies on a 7-fold site of Zr, with 6 O at 2.28 to 2.49 Å. One Sr lies on a 7-fold site of Zr, with 6 O at 2.28 to 2.49 Å. A 3-fold site of O is empty, 1.55 Å from the O, 3.80 Å from the O and 1.93 Å from the Sr. A 3-fold site of O is empty, 3.80 Å from the O, 1.55 Å from the O and 2.23 Å from the Sr. The two empty sites are 2.58 Å apart.", "energy_eV": {"HSE06": 1292.213}, "of_which_Kumagai_Oba_correction_eV": 0, "nearest_atoms": ["O -0.85 0.80 2.32", "O 0.85 -0.80 -2.32", "Sr 1.17 -0.05 1.14", "Sr -1.17 0.05 -1.14", "O 0.90 -1.73 -3.42", "O -0.90 1.73 3.42", "Zr -1.87 2.57 1.59", "Zr 1.87 -2.57 -1.59", "O 2.05 1.42 2.65", "O -2.05 -1.42 -2.65", "O -0.01 -1.91 1.77", "O 0.01 1.91 -1.77", "Zr 2.16 -0.13 -4.16", "Zr -2.16 0.13 4.16", "O -2.47 -1.47 0.19", "O 2.47 1.47 -0.19", "O -2.77 1.42 0.07", "O 2.77 -1.42 -0.07", "O 2.43 -1.31 2.80", "O -2.43 1.31 -2.80", "O -3.33 1.30 2.62", "O 3.33 -1.30 -2.62", "O -0.06 -3.36 -1.74", "O 0.06 3.36 1.74", "O 0.40 0.89 -4.44", "O -0.40 -0.89 4.44"], "next_state_found": {"method": "HSE06", "higher_by_eV": {"HSE06": 0.1}, "net_spin_μB": 0, "structure": "One O lies between the sites, with 1 O at 1.44 Å, 2 Zr at 2.17 to 2.37 Å and 1 Sr at 2.49 Å. One Sr lies on a 7-fold site of Zr, with 7 O at 2.26 to 2.49 Å. One Sr lies on a 7-fold site of Zr, with 7 O at 2.27 to 3.01 Å. One O lies between the sites, with 1 O at 1.45 Å, 2 Zr at 2.32 to 2.62 Å and 2 Sr at 2.46 to 2.54 Å. A 3-fold site of O is empty, 1.50 Å from the O, 1.95 Å from the Sr and 2.25 Å from the Sr. A 3-fold site of O is empty, 3.75 Å from the O, 2.28 Å from the Sr and 1.85 Å from the Sr. The two empty sites are 2.58 Å apart."}}, {"method": "HSE06", "charge": -1, "stable_for_fermi_levels_eV": null, "net_spin_μB": 1, "structure": "One O lies between the sites, with 1 O at 1.31 Å, 1 Zr at 2.26 Å and 2 Sr at 2.53 to 2.58 Å. One Sr lies on a 7-fold site of Zr, with 7 O at 2.26 to 2.55 Å. One Sr lies on a 7-fold site of Zr, with 7 O at 2.30 to 2.58 Å. A 3-fold site of O is empty, 1.91 Å from the O, 2.14 Å from the Sr and 1.98 Å from the Sr. Its largest moments, in μB, are 0.51 on O and 0.40 on O.", "energy_eV": {"HSE06": 1294.006}, "of_which_Kumagai_Oba_correction_eV": 0.062}, {"method": "HSE06", "charge": -2, "stable_for_fermi_levels_eV": [1.46, 2.08], "net_spin_μB": 0, "structure": "One Sr lies on a 7-fold site of Zr, with 7 O at 2.29 to 2.50 Å. One O lies between the sites, with 1 O at 1.44 Å, 1 Zr at 2.16 Å and 2 Sr at 2.40 to 2.47 Å. One Sr lies on a 7-fold site of Zr, with 7 O at 2.30 to 2.48 Å. A 3-fold site of O is empty, 2.14 Å from the Sr, 1.79 Å from the O and 1.92 Å from the Sr.", "energy_eV": {"HSE06": 1295.133}, "of_which_Kumagai_Oba_correction_eV": 0.317, "nearest_atoms": ["Sr 1.22 1.55 0.03", "O 0.31 -0.36 -1.07", "Sr -1.59 -1.07 0.35", "O 0.36 0.69 -2.06", "Zr 1.70 -0.85 -2.65", "O -0.84 2.46 -0.35", "O 2.06 3.06 1.56", "O -0.44 -2.93 -0.38", "O -2.53 0.44 -1.18", "O 2.48 3.09 -1.29", "O -0.79 -1.88 2.46", "Zr 0.91 -0.88 2.80", "O 2.33 0.24 1.73", "O -2.91 0.50 1.67", "O -3.33 -2.39 1.49", "O -2.87 -2.33 -1.35", "O 2.96 0.19 -1.13", "O 0.00 -2.00 -3.07", "O -0.33 0.75 3.17", "O 2.36 -2.35 -1.24", "O 1.87 -2.33 1.40"], "next_state_found": {"method": "HSE06", "higher_by_eV": {"HSE06": 0.63}, "net_spin_μB": 0, "structure": "One O lies between the sites, with 1 O at 1.45 Å, 2 Zr at 2.31 to 2.53 Å and 2 Sr at 2.49 to 2.64 Å. One Sr lies on a 7-fold site of Zr, with 7 O at 2.26 to 2.49 Å. One Sr lies on a 7-fold site of Zr, with 7 O at 2.31 to 2.64 Å. A 3-fold site of O is empty, 1.42 Å from the O, 2.29 Å from the Sr and 1.91 Å from the Sr."}}, {"method": "HSE06", "charge": -3, "stable_for_fermi_levels_eV": null, "net_spin_μB": 1, "structure": "One Sr lies on a 7-fold site of Zr, with 7 O at 2.27 to 2.54 Å. One Sr lies on a 7-fold site of Zr, with 7 O at 2.30 to 2.50 Å. Those two atoms are 3.88 Å apart. Of the host's other atoms, these have drawn together: Zr–O from 3.61 to 2.77 Å. Its largest moments, in μB, are 0.69 on O and 0.28 on O.", "energy_eV": {"HSE06": 1297.715}, "of_which_Kumagai_Oba_correction_eV": 0.744}, {"method": "HSE06", "charge": -4, "stable_for_fermi_levels_eV": [2.08, 5.21], "net_spin_μB": 0, "structure": "One Sr lies on a 7-fold site of Zr, with 7 O at 2.27 to 2.47 Å. One Sr lies on a 7-fold site of Zr, with 7 O at 2.30 to 2.48 Å. Those two atoms are 3.43 Å apart.", "energy_eV": {"HSE06": 1299.286}, "of_which_Kumagai_Oba_correction_eV": 1.364, "nearest_atoms": ["Sr -1.11 1.29 -0.19", "Sr 1.11 -1.29 0.19", "O -3.07 2.37 -0.59", "O 3.12 -0.25 0.58", "O -2.30 -0.54 0.58", "O 2.39 -3.09 -0.57", "O 0.49 0.15 -1.55", "O -0.28 2.90 1.35", "O -0.01 0.22 1.71", "O 2.00 -2.13 2.31", "O -0.56 -2.67 1.35", "O 0.18 2.94 -1.50", "O -2.00 0.45 -2.32", "O -0.10 -2.57 -1.56"], "next_state_found": {"method": "HSE06", "higher_by_eV": {"HSE06": 0.15}, "net_spin_μB": 0, "structure": "One Sr lies on a 7-fold site of Zr, with 7 O at 2.28 to 2.47 Å. One Sr lies on a 7-fold site of Zr, with 7 O at 2.29 to 2.49 Å. Those two atoms are 3.95 Å apart."}}], "search": {"charges_tried": [-6, -5, -4, -3, -2, -1, 0, 1], "r2SCAN_relaxations_in_the_small_cell": 387, "r2SCAN_relaxations_in_the_main_cell": 47, "HSE06_relaxations": 41}, "host_crystal": {"lattice": "relaxed in r²SCAN", "primitive_cell_Å": ["5.1540 0.0000 -0.0098", "0.0000 5.2256 0.0000", "-0.8618 0.0000 5.2606"], "atoms_Å": ["Zr 0.9036 0.2201 1.5249", "Zr 3.3885 5.0055 3.7259", "Zr 3.8195 2.8328 1.0956", "Zr 0.4727 2.3927 4.1552", "O -0.1904 3.8812 2.7459", "O 4.4826 1.3444 2.5049", "O 4.0516 1.2684 5.1352", "O 0.2405 3.9572 0.1156", "O 1.6574 0.8734 3.4432", "O 2.6348 4.3522 1.8076", "O 2.2039 3.4861 4.4379", "O 2.0883 1.7394 0.8129"], "static_permittivity_in_r2SCAN_xx_yy_zz": [22.5, 21.0, 16.8], "supercells": {"small": {"atoms": 72, "nearest_image_Å": 9.6}, "main": {"atoms": 144, "nearest_image_Å": 12.5, "matrix": [[-1, -2, -1], [1, -2, 1], [-2, 1, 1]], "k_point": [0.23, -0.23, 0.208]}, "large": {"atoms": 288, "nearest_image_Å": 16}}}, "notes_on_the_results": {"notes_with_values_in_HSE06_unless_they_name_another_method": ["Sr_Zr–Sr_Zr(0) has more of the host's atoms off their sites than at -4, so its further carriers may be held by the rearranged host as much as by the defect.", "Sr_Zr–Sr_Zr(-2) has more of the host's atoms off their sites than at -4, so its further carriers may be held by the rearranged host as much as by the defect.", "Sr_Zr–Sr_Zr(+1) has a state in which atoms of the host have joined or left their sites to take the further holes, which isn't counted. It would lie under the less positive charges for a Fermi level below 0.76 eV.", "Sr_Zr(+2) has more bonds between the host's anions than at -2, so its further holes may be held by the rearranged host as much as by the defect.", "Sr_Zr(0) has more of the host's atoms off their sites than at -2, so its further carriers may be held by the rearranged host as much as by the defect.", "Sr_Zr(+1) has a state in which atoms of the host have joined or left their sites to take the further holes, which isn't counted. It would lie under the less positive charges for a Fermi level below 0.81 eV.", "Sr_Zr(+2) has a state in which atoms of the host have joined or left their sites to take the further holes, which isn't counted. It would lie under the less positive charges for a Fermi level below 0.77 eV. The state that is given lies 0.84 eV above it.", "In HSE06 the host traps a hole by itself, 0.17 eV from the band's edge, so a further one that a defect holds no more than 0.05 eV deeper isn't counted."]}, "run_times": ["search of many r²SCAN relaxations, four at a time, in the small cell, 10 runs (72 atoms): 434 to 1,405 s each on 16 vCPUs (AMD EPYC).", "r²SCAN relaxation, in the main cell, 49 runs: 39 to 476 s each on 8 vCPUs (AMD EPYC, Intel Xeon).", "HSE06 band edges, in the primitive cell (12 atoms): 15 s on 32 vCPUs (AMD EPYC).", "r²SCAN band edges, in the primitive cell, 2 runs (12 atoms): 4 to 33 s each on 32 vCPUs (AMD EPYC).", "HSE06 relaxation, in the main cell, 42 runs: 6 to 29 s each on one H100.", "r²SCAN relaxation, in the large cell, 4 runs: 4 to 6 s each on one H100.", "PBE0 relaxation, in the main cell, 4 runs: 5 to 7 s each on one H100.", "PBE0 band edges, in the primitive cell (12 atoms): 13 s on 32 vCPUs (AMD EPYC)."]}